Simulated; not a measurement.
{"property": "capture of carriers at a defect's level", "host": "α-quartz SiO₂", "formula": "SiO2", "space_group": "P3_221", "defect": "Ge on a site of Si next to P on a site of Si", "symbol": "Ge_Si–P_Si", "level": "(0/-1)", "series": ["Capture at the levels of Ge_Si–P_Si in α-quartz SiO₂", "Capture at the (0/-1) level of Ge_Si in α-quartz SiO₂, alone and with a neighbouring defect", "Capture at the (0/-1) level of P_Si in α-quartz SiO₂, alone and with a neighbouring defect"], "method": "Every value is calculated by DFT, and not measured, in our plane-wave PAW DFT code. Each is under its method's name: the screened hybrid HSE06; DD-r²SCAN, which is r²SCAN with a share of 1/ε∞ = 0.417 of unscreened exact exchange; the middle-range hybrid HISS; or plain r²SCAN, whose gap is too narrow. The cell has 144 sites, on r²SCAN's lattice, with one mean-value k-point and smooth cutoffs centred on 510 eV (HSE06 and HISS) and 540 eV (DD-r²SCAN and r²SCAN). Each charge's start came from a search of many sites, shapes and spins in r²SCAN and HSE06, on an earlier build. HSE06 relaxed those starts. To find two states that a downhill path joins, one charge's structure is then given the other charge and relaxed. Each method relaxed both states at those spins, and followed each along the line through the minima, with closed shells kept unpolarised. Lower electronic states were searched for at both minima's structures, and not at the other points. The points take a looser SCF tolerance than the default, which moved a test's energy by under 0.2 meV. Where the carrier leaves its orbital on the defect, the difference of the two curves is extended as a straight line. Levels have Kumagai and Oba's correction (Phys. Rev. B 89, 195205), and count from that method's own band edges. The ions beyond the cell are added, as a second vibration that a point charge displaces, to the relaxation energies, Huang–Rhys factors, light, barriers and cross-sections. Cross-sections follow Alkauskas, Yan and Van de Walle (Phys. Rev. B 90, 075202), on each method's anharmonic curves. All take HSE06's electron–phonon coupling with the bands within 26 meV of the edge, uncorrected for the cell's charge, and a point charge's Sommerfeld factor at HSE06's harmonic mean mass. That analysis is by our own code. There is no spin–orbit coupling, dispersion term, vibrational entropy or narrowing of the gap by vibrations.", "lab_check": {"result": "This kind missed most of the marks that were set before it was compared with measurements. Only its levels passed. The figures are HSE06's, mostly for Si, Ge and GaN, and no gate oxide or silicon nitride was checked.", "levels": "Passed in HSE06 and DD-r²SCAN, and missed in the other two. 55 of 57 were found, and missed by 0.13 eV on average (10% of the gap), and by up to 0.67. DD-r²SCAN's missed by 0.13, HISS's by 0.18 and r²SCAN's by 0.28. Differences within a host missed by 0.14 eV, which is 90% of their mean size, though those over 0.2 eV had the right sign in 93% of pairs. The only three in oxides (Ga₂O₃ and ZnO) were all about 0.4 eV too shallow (34 to 71% of their depth). HSE06's gaps of GaN and AlN are 8% too narrow, and the other hybrids' 5 to 16% too wide. Oxides' gaps may be further off.", "relaxation_energies": "Missed. 20 were too large by 0.17 eV on average (53% of the measured mean), as an offset and not a factor, and the other hybrids' were larger still. In GaN about 0.07 eV of that comes from how the measured ones are defined. Changes within a host were good to 28%, and those over 0.1 eV had the right sign in 96% of pairs. Ten phonon energies were 37% too low, largely as they leave out the ions beyond the cell.", "light": "Missed. All 16 energies were too low, by 0.45 eV on average (17%; DD-r²SCAN's missed by 12% and HISS's by 11%) and by up to 1.3 in ZnO, though changes over 0.2 eV within a host all had the right sign. Ten widths in GaN were within 11% on average, but their order was unreliable.", "cross_sections": "Missed badly. 30 of 44 got a value. The 16 that release under three times their relaxation energy were off by a median factor of 10, and by up to 10⁵. The other 14 were off by a median factor of about 6,000, and by up to 10¹⁰ or more, nearly all too low, as were all 7 at attractive centres.", "barriers": "Missed. The cross-sections' own had a value for only 11, which missed by 0.02 eV on average, or as much as their size. Of the 16 classical barriers on the curves, 8 were under 0.1 eV, and the rest were 0.12 to 2.3 eV. So a high barrier or a small cross-section here doesn't show that the real capture is slow."}, "known_error": "A random sample, of 69 levels of 25 defects, was repeated in HSE06 in a cell about twice as large, at one k-point. In gaps over 2 eV the levels moved by 0.3% of the gap on average, the relaxation energies by 1.5% of their mean and the barriers by 5% of theirs. In narrower gaps those were 1.3%, 7% and 27%, the last mostly in a few cases. Cross-sections typically moved under twofold, but at worst by over 10⁵ (in Ge). By the later, fuller set of those repeats, about one in nine distances between the minima, and one in seven Huang–Rhys factors, moved by 10% or more. Searching 26 crossings in all coordinates changed their barriers by about 20% of their mean, and lowered 5 by over 0.1 eV. In a small cell, VASP's HSE06 repeated 172 sums of the two relaxation energies to 0.3% of their mean in the wider gaps, and to 0.5% in the narrower. In one more it ended in another electronic state, and was 55% higher. A barrier that rests on an extended curve is rough. Searching 61 defects again, with three times the random moves, found a lower state at 7 of their 183 stable charges (4%).", "definitions": "Q is the mass-weighted distance along the straight line from the higher charge's minimum (x = 0) to the lower's (x = 1). A charge's relaxation energy is its energy at the other's structure above its own minimum. Its phonon energy is from the cell's curvature along Q about that minimum, and its Huang–Rhys factor counts the phonons in its relaxation. A barrier on the curves is the least classical energy at which the two states meet, with the carrier at its band's edge. Tunnelling or a crossing off the line can make a real activation energy far lower, and a repulsive centre's field adds to it. Marcus's is (released − λ)²/4λ, for the mean relaxation energy λ, where the two are within twofold. A capture is inverted if it releases more than the final charge's relaxation energy. Light's energies are vertical ones, between the level and that band's edge. They're given where they lie in the gap and both charges keep the carrier on the defect, and don't show that it glows. A width is at half height, for a Gaussian. It takes one vibration along the line for all those in the cell, and so is narrower than they would give wherever soft and stiff ones both take part. A cross-section is for direct capture by many phonons alone, into one final structure, and is the coefficient over √(3kT/m), with the density-of-states mass. It leaves out capture through excited or hydrogen-like states, other vibrations, Auger capture and light, so a real one can be far larger. The carrier is taken to be in its band, though many oxides trap holes by themselves. A host's atom between the sites, with an empty site beside it, has sometimes just swung aside by about 1 Å, with its bonds whole. A small v is a vacancy.", "notes_with_values_in_HSE06_unless_they_name_another_method": ["Some of these results are doubtful; see the notes after them."], "band_gap_eV": {"HSE06": 7.82, "DD-r²SCAN": 10.58, "HISS": 8.97, "r²SCAN": 6.61}, "level_above_valence_band_eV": {"HSE06": 5.49, "DD-r²SCAN": 7.39, "HISS": 6.29, "r²SCAN": 4.61}, "distance_between_the_minima_u½Å": {"HSE06": 3.98, "DD-r²SCAN": 4.59, "HISS": 4.25, "r²SCAN": 3.89}, "longest_move_of_an_atom_Å": {"HSE06": 0.57, "DD-r²SCAN": 0.62, "HISS": 0.6, "r²SCAN": 0.56}, "part_of_each_relaxation_energy_from_ions_beyond_the_cell_eV": 0.33, "states": [{"charge": 0, "net_spin_μB": 1, "structure_in_HSE06": "One Ge lies on a 4-fold site of Si, with 4 O at 1.78 to 2.12 Å. One P lies on a 4-fold site of Si, with 4 O at 1.48 to 1.55 Å. Those two atoms are 3.17 Å apart.", "relaxation_energy_eV": {"HSE06": 1.77, "DD-r²SCAN": 1.92, "HISS": 1.9, "r²SCAN": 1.69}, "phonon_energy_meV": {"HSE06": 32, "DD-r²SCAN": 31, "HISS": 32, "r²SCAN": 31}, "Huang_Rhys_factor": {"HSE06": 48.0, "DD-r²SCAN": 55.0, "HISS": 52.0, "r²SCAN": 46.0}}, {"charge": -1, "net_spin_μB": 0, "structure_in_HSE06": "One O lies between the sites, with 1 P at 1.46 Å, 5 O at 2.42 to 2.95 Å, 1 Ge at 2.59 Å and 1 Si at 3.06 Å. One Ge lies 0.35 Å from a 4-fold site of Si, with 3 O at 1.87 to 1.92 Å. One P lies 0.41 Å from a 4-fold site of Si, with 4 O at 1.46 to 1.57 Å. A 2-fold site of O is empty, 1.33 Å from the O, 1.43 Å from the Ge and 1.84 Å from the P.", "relaxation_energy_eV": {"HSE06": 1.87, "DD-r²SCAN": 2.08, "HISS": 2.05, "r²SCAN": 1.76}, "phonon_energy_meV": {"HSE06": 29, "DD-r²SCAN": 27, "HISS": 28, "r²SCAN": 29}, "Huang_Rhys_factor": {"HSE06": 56.0, "DD-r²SCAN": 67.0, "HISS": 63.0, "r²SCAN": 53.0}}], "electron_capture": {"reaction": "Ge_Si–P_Si(0) + e⁻ → Ge_Si–P_Si(-1)", "centre": "neutral", "energy_released_eV": {"HSE06": 2.33, "DD-r²SCAN": 3.19, "HISS": 2.69, "r²SCAN": 2.0}, "barrier_rests_on_an_extended_curve_in": "r²SCAN", "barrier_on_the_curves_eV": {"HSE06": 0.04, "HISS": 0.06, "r²SCAN": 0.01}, "Marcus's_barrier_eV": {"HSE06": 0.04, "DD-r²SCAN": 0.18, "HISS": 0.06, "r²SCAN": 0.01}, "emitted_light_eV": {"HSE06": 0.46, "DD-r²SCAN": 1.11, "HISS": 0.64, "r²SCAN": 0.24}, "its_width_at_0_K_eV": {"DD-r²SCAN": 0.68}, "absorbed_light_that_frees_the_carrier_eV": {"HSE06": 4.1, "DD-r²SCAN": 5.11, "HISS": 4.59, "r²SCAN": 3.69}, "direct_multiphonon_cross_section_at_300_K_cm²": {"HSE06": 1.8e-14, "DD-r²SCAN": 5.9e-16, "HISS": 1.1e-14, "r²SCAN": 3.4e-14}, "its_range_among_the_hybrids_in_decades": 1.5, "in_HSE06": {"coupling_eV_per_u½Å": 0.047, "coupling_taken_at": "Ge_Si–P_Si(-1)", "Sommerfeld_factor_at_300_K": 1.0, "coefficient_at_300_K_cm³_per_s": 3e-07, "cross_section_cm²": {"150 K": 2.2e-14, "450 K": 1.7e-14}, "its_activation_energy_near_300_K_eV": 0.0}}, "hole_capture": {"reaction": "Ge_Si–P_Si(-1) + h⁺ → Ge_Si–P_Si(0)", "centre": "attractive", "energy_released_eV": {"HSE06": 5.49, "DD-r²SCAN": 7.39, "HISS": 6.29, "r²SCAN": 4.61}, "barrier_on_the_curves_eV": {"HSE06": "over 2.5", "DD-r²SCAN": "over 2.5", "HISS": "over 2.5"}, "Marcus's_barrier_eV": {"HSE06": 1.86, "DD-r²SCAN": "over 2.5", "HISS": 2.35, "r²SCAN": 1.2}, "emitted_light_eV": {"HSE06": 3.73, "DD-r²SCAN": 5.47, "HISS": 4.39, "r²SCAN": 2.91}, "its_width_at_0_K_eV": {"HSE06": 0.63, "DD-r²SCAN": 0.62, "HISS": 0.63, "r²SCAN": 0.62}, "absorbed_light_that_frees_the_carrier_eV": {"HSE06": 7.36, "DD-r²SCAN": 9.47, "HISS": 8.34, "r²SCAN": 6.37}, "doubts_on_the_cross_section": "In HSE06 the capture releases over three times its relaxation energy, where one vibration gives far too little, and other routes usually take over. An attractive centre often captures much faster through its hydrogen-like states.", "direct_multiphonon_cross_section_at_300_K_cm²": {"HSE06": "under 1e-24", "DD-r²SCAN": "under 1e-24", "HISS": "under 1e-24", "r²SCAN": "under 1e-24"}, "in_HSE06": {"coupling_eV_per_u½Å": 0.0085, "coupling_taken_at": "Ge_Si–P_Si(-1)", "Sommerfeld_factor_at_300_K": 63.0}}, "agreement_between_methods": {"the_level_lies": {"in the gap's upper half": "HSE06, DD-r²SCAN, HISS and r²SCAN"}, "the_lower_barrier_on_the_curves_is": {"the electron's": "HSE06, DD-r²SCAN, HISS and r²SCAN"}, "the_electron's_capture_is": {"inverted": "HSE06, DD-r²SCAN, HISS and r²SCAN"}, "the_hole's_capture_is": {"inverted": "HSE06, DD-r²SCAN, HISS and r²SCAN"}, "range_of_λ_among_the_hybrids_as_percent_of_its_mean": 9}, "atoms_in_HSE06": {"orbital_that_takes_the_carrier": "By Löwdin's projections at x = 0.4 and one k-point, which can make like atoms differ, it has 57% on Ge1 (mostly s), 15% on O7 (mostly p) and 11% on O1 (mostly p), and 1% on the half of the atoms that is furthest from the defect.", "bonds_and_near_distances_that_change_most_Å_from_0_to_-1": ["O1–Ge1 2.122 → 2.588", "O6–Ge1 1.783 → 1.884", "O5–Ge1 1.777 → 1.870", "O7–Ge1 1.833 → 1.923", "O5–Si1 1.597 → 1.570", "O1–P1 1.482 → 1.456"], "columns": "atom | place at x = 0, in Å from the defect's middle | move to x = 1, in Å | moments at x = 0 and 1, in μB | Bader charges likewise", "nearest_atoms": ["Ge1 | -1.20 0.01 -1.04 | 0.15 -0.01 -0.04 | 0.47 0.00 | 2.01 1.45", "P1 | 1.20 -0.01 1.04 | 0.04 0.11 0.10 | 0.03 0.00 | 3.92 3.89", "O1 | 0.28 0.84 0.24 | 0.21 0.39 0.36 | 0.14 0.00 | -1.50 -1.54", "O2 | 1.54 0.74 2.34 | 0.27 -0.17 0.17 | 0.01 0.00 | -1.64 -1.64", "O3 | 0.62 -1.37 1.50 | -0.09 0.13 0.00 | 0.00 0.00 | -1.64 -1.64", "O4 | 2.50 -0.38 0.30 | -0.06 -0.02 -0.02 | 0.00 0.00 | -1.64 -1.64", "O5 | -1.90 1.55 -1.56 | -0.11 -0.03 -0.01 | 0.05 0.00 | -1.51 -1.56", "O6 | -2.30 -0.48 0.27 | 0.01 -0.02 -0.03 | 0.04 0.00 | -1.52 -1.56", "O7 | -1.58 -1.21 -2.36 | -0.08 -0.04 -0.05 | 0.17 0.00 | -1.48 -1.55", "Si1 | -2.82 2.10 -2.74 | -0.05 -0.01 -0.01 | 0.01 0.00 | 3.34 3.33"]}, "curves_in_HSE06": {"columns": "x | Q in u½Å | the cell's energy in eV above its own minimum, of Ge_Si–P_Si(0) | of Ge_Si–P_Si(-1). Brackets mark a point that the curve leaves out, as one charge's electrons are changing their state there or before it, and a dash one that wasn't obtained.", "points": ["-1.14 | -4.54 | 2.424 | –", "-0.80 | -3.20 | 1.366 | (4.207)", "-0.54 | -2.14 | 0.612 | (3.346)", "-0.28 | -1.13 | 0.165 | 2.474", "0.00 | 0.00 | 0.000 | 1.533", "0.20 | 0.80 | 0.071 | 0.981", "0.40 | 1.59 | 0.269 | 0.550", "0.60 | 2.39 | 0.570 | 0.244", "0.80 | 3.19 | 0.961 | 0.061", "1.00 | 3.98 | 1.435 | 0.000", "1.30 | 5.19 | 2.315 | 0.147", "1.61 | 6.40 | 3.426 | 0.617", "1.90 | 7.57 | 4.754 | 1.418", "2.20 | 8.75 | 6.386 | 2.614"]}, "host_crystal": {"primitive_cell_Å": ["4.9192 0.0000 0.0000", "-2.4596 4.2602 0.0000", "0.0000 0.0000 5.4160"], "supercell_matrix": [[-2, 1, 0], [-2, -3, 0], [2, 1, 2]], "nearest_image_Å": 13, "means_over_directions_in_r²SCAN": {"optical_permittivity": 2.4, "static_permittivity": 4.5, "mean_longitudinal_optical_phonon_meV": 124}, "masses_of_one_band_and_valley_in_HSE06": {"electron": {"density_of_states": 0.49, "harmonic_mean": 0.49}, "hole": {"density_of_states": 4.2, "harmonic_mean": 3.0}}}, "notes_on_the_results": {"notes_with_values_in_HSE06_unless_they_name_another_method": ["Ge_Si–P_Si(0) is never the lowest charge (a negative U), by at least 0.10 eV: +1 and -1 are equal at 5.60 eV from the valence band's edge.", "In DD-r²SCAN and HISS an atom moves by over 0.6 Å, so one straight vibration describes the change only roughly.", "A level that involves a strongly relaxed state can depend on the cell. "]}, "run_times": ["HSE06 relaxation and search for lower electronic states in our DFT code, 3 runs (144 atoms): 21 to 26 s each on one H100.", "HSE06 in our DFT code: both charges' relaxations, the points of both curves, and the searches for lower electronic states (144 atoms): 174 s on one H100.", "HSE06 relaxation of the perfect supercell, and band edges in the primitive cell, in our DFT code (144 atoms): 15 s on one H200.", "HSE06 electron–phonon couplings with the band edges in our DFT code (144 atoms): 121 s on one H100.", "DD-r²SCAN in our DFT code: both charges' relaxations, the points of both curves, and the searches for lower electronic states (144 atoms): 251 s on one H100.", "DD-r²SCAN relaxation of the perfect supercell, and band edges in the primitive cell, in our DFT code (144 atoms): 14 s on one H200.", "HISS in our DFT code: both charges' relaxations, the points of both curves, and the searches for lower electronic states (144 atoms): 186 s on one H100.", "HISS relaxation of the perfect supercell, and band edges in the primitive cell, in our DFT code (144 atoms): 24 s on one H200.", "r²SCAN in our DFT code: both charges' relaxations, the points of both curves, and the searches for lower electronic states (144 atoms): 577 s on 32 vCPUs (AMD EPYC 9755).", "r²SCAN relaxation of the perfect supercell, and band edges in the primitive cell, in our DFT code (144 atoms): 10 s on 32 vCPUs (AMD EPYC)."]}